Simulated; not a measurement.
{"formula": "CsCr(SeO4)2", "space_group": "P-3", "property": "effective masses", "method": {"name": "r²SCAN without spin–orbit coupling or phonons, as the bare bands' conductivity masses, averaged over each edge's carriers at 300 K", "program": "The DFT code and BoltzTraP2 26.3.1"}, "notes": ["A carrier's mass is the harmonic mean over directions.", "The distance to the next band is the least at one k-point, among the states within 0.1 eV of the edge.", "The masses are averaged over magnetic domains.", "The moments are held in their order, which a real crystal may have lost at 300 K. Another order, even of nearly the same energy, can halve or double a heavy mass.", "Values are capped at 50 mₑ. A heavier mass is only rough, and the interpolation's noise can make it far too light.", "The remaining notes are on the crystal's structure and ground state.", "r²SCAN can choose the wrong magnetic order, or give one to a crystal that really has none."], "caution": "Some of these results are doubtful; see the notes after them.", "values": {"electron_mass_mₑ": 7.3, "electron_masses_by_direction_mₑ": {"in the ab plane": 5.0, "along c": "over 50"}, "electron_density_of_states_mass_mₑ": 9.6, "effective_density_of_conduction_states_at_300_K_per_cm3": 7.4e+20, "distance_to_the_next_conduction_band_of_its_spin_eV": 0.01, "hole_mass_mₑ": 17, "hole_masses_by_direction_mₑ": {"in the ab plane": 12, "along c": "over 50"}, "hole_density_of_states_mass_mₑ": 13, "effective_density_of_valence_states_at_300_K_per_cm3": 1.1e+21, "distance_to_the_next_valence_band_of_its_spin_eV": 0.18}, "structure": {"cell": {"a": 4.991, "c": 9.086}, "sites": [["Cs", "1a", 0, 0, 0], ["Cr", "1b", 0, 0, 0.5], ["Se", "2d", "1/3", "2/3", 0.3137], ["O", "2d", "1/3", "2/3", 0.1356], ["O", "6g", 0.0369, 0.3349, 0.3709]], "relaxed_in": "r²SCAN", "starting_structure": "a calculated one, made by putting other elements into a structure from the Materials Project or the Crystallography Open Database and relaxing it with the learned potential PET-OMat"}, "ground_state": {"method": "r²SCAN", "program": "dft", "energy_above_hull_meV_per_atom": 0, "magnetic_order": "antiferromagnetic"}, "notes_on_the_results": {"notes": ["Electrons: 5.01 mₑ in the ab plane and 82 along c, with a harmonic mean of 7.28. Their density-of-states mass, with all bands and valleys, is 9.57 mₑ. At the edge's own wavevector, the next band of its spin lies 0.04 eV higher. Among the states within 0.1 eV of the edge, that vertical distance falls to about 0.01 eV.", "Holes: 11.7 mₑ in the ab plane and 1500 along c, with a harmonic mean of 17.5. Their density-of-states mass, with all bands and valleys, is 12.6 mₑ. At the edge's own wavevector, the next band of its spin lies 0.29 eV lower. Among the states within 0.1 eV of the edge, that vertical distance falls to about 0.18 eV.", "The gap of these bands, 2.85 eV, is well under HSE06's, 4.83, but HSE06 can overstate the gaps of such compounds, so either may be the nearer.", "The magnetic cell is twice as large as the crystal's primitive cell. That folds the bands, so the next band can be the same one, brought from another wavevector.", "The remaining notes are on the crystal's structure and ground state.", "Without a U, the gap in r²SCAN of a compound with moments on an open d shell can be several times too narrow."], "on_the_method": {"known_error": "We have no test on magnets or on bands as narrow as its electrons' and holes', whose masses depend strongly on the functional, and whose real carriers often hop as small polarons."}}, "run_times": {"this_property": ["r²SCAN single point with band energies, 4 runs (24 atoms, 128 k-points, spin-polarised): from 80 s (bands at 82 k-points) to 4.2 min (bands at 320 k-points) on 16 vCPUs (Intel Xeon), summing to 10 min.", "BoltzTraP2, band interpolation and Boltzmann transport (24 atoms, 12 bands, 343 irreducible k-points): 5 s on 4 vCPUs (Intel Xeon).", "Together these used 2.7 vCPU-hours."]}}